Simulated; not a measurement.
{"formula": "Y2Zn17", "space_group": "R-3m", "property": "Seebeck coefficient against doping and temperature", "of": {"carriers": "electrons"}, "method": {"name": "Boltzmann equation at a constant relaxation time, on HSE06's bands with spin–orbit coupling, as our own script fitted them to its levels and r²SCAN's", "program": "The DFT code and BoltzTraP2 26.3.1", "known_error": "In our tests on five undoped semimetals at 300 K, it had the wrong sign in two, and missed the measured coefficients by 8 to 79 μV/K, while it gave another, Fe₂VAl, a false gap of about 1 eV. In later tests with the DFT code on ScAs and WSi₂, whose bands overlap by over 1 eV, it had the right signs, and missed their small coefficients by up to 7 μV/K. Our only test on a doped crystal whose bands overlap by over 0.1 eV in r²SCAN was Cu₃SbSe₄, which is really a semiconductor, and there it missed measured coefficients by up to 370 μV/K."}, "notes": ["Each mass is that of one parabolic band with as many electrons and the same conductivity or Seebeck coefficient. Those are of the electrons alone, and count the undoped crystal's own among them.", "The values without an axis are for grains of all orientations side by side.", "While one sign of carrier conducts, the coefficient depends on how the relaxation time changes with energy, and not on its length. The second set of values has scattering in proportion to the density of states, which in doped crystals missed measurements by more, nearly always falling short, and sometimes had the wrong sign. Among undoped semimetals it had the measured sign in CoSi, NbP, NbAs, TaAs and ScAs, but on r²SCAN's bands not in Fe₂VAl.", "Doping only moves the Fermi level in the static crystal's bands, which is crude at 10²¹ per cm³. Phonon drag and polarons are left out, and whether the crystal can be so doped or so heated isn't calculated."], "caution": "Some of these results are doubtful; see the notes after them.", "values": {"seebeck_coefficient_microvolt_per_K": null}, "structure": {"cell": {"a": 8.854, "c": 12.968}, "sites": [["Y", "6c", 0, 0, 0.3355], ["Zn", "6c", 0, 0, 0.0992], ["Zn", "9d", 0.5, 0, 0.5], ["Zn", "18f", 0.2955, 0, 0], ["Zn", "18h", 0.1626, 0.8374, 0.4866]], "relaxed_in": "r²SCAN", "starting_structure": "a measured one from the Crystallography Open Database"}, "ground_state": {"method": "r²SCAN", "program": "dft", "energy_above_hull_meV_per_atom": 0, "magnetic_order": "none"}, "notes_on_the_results": {"notes": ["The interpolation misses further points by about 29 meV, which is more than our check allows. So the figures are only a guide, and aren't counted as this crystal's values.", "The bands are r²SCAN's, corrected by a fit to HSE06's own levels at 60 k-points. Near the edges the fit misses a point that is left out of it by about 25 meV, on average.", "The bands have an overlap of 1.12 eV, against an overlap of 0.99 eV in r²SCAN with spin–orbit coupling. A narrow gap or an overlap can change much with the method, and these results with it.", "Within 0.3 eV of their bottom, the conduction bands have minima at a point near k = (0.52, 0, 0.32) (6 valleys) and at a point near k = (0, 0.8, 0.4) (6 valleys, 0.03 eV higher). Here k is in the reciprocal axes of the conventional cell. Valleys with a barrier of under 15 meV between them count as one.", "BoltzTraP2 interpolated the bands from 688 k-points that symmetry leaves distinct, and misses further points in and around the overlap by about 29 meV.", "If the real crystal has a gap, even HSE06 may leave it too narrow or closed, since the structure was relaxed without one, which can move the bonds that set it.", "The undoped crystal's own electrons and holes change the coefficient by 10 μV/K or more up to 10²¹ per cm³ at 300 K, up to 10²¹ at 600 K and up to 10²¹ at 900 K, and the second set's often at heavier doping and lower temperature too. Those values, of which some even have their sign reversed, hang on the overlap, and on giving electrons and holes the same relaxation time.", "The undoped values hang on the overlap, and the coefficient above all on the assumption that electrons and holes have the same relaxation time.", "The highest power factor is sought among the dopings of 10¹⁷ to 10²¹ per cm³ that give the coefficient the carriers' own sign, and leave the Fermi level within 0.5 eV of the overlap. At 300, 600 and 900 K it is still rising at one of those limits. At 300, 600 and 900 K its coefficient is under 100 μV/K in size, so the carriers' own conduction of heat would leave a poor thermoelectric."]}, "run_times": {"this_property": ["r²SCAN+SOC single point with band energies, 15 runs (19 atoms, 6×6×6 k-mesh): from 32 s (bands at 6 k-points) to 86 s (bands at 66 k-points) on 16 vCPUs (AMD EPYC), summing to 15 min.", "Gaussian-process model of a hybrid's correction to the bands, 5 runs: 2 to 3 s each on 4 vCPUs (AMD EPYC), summing to 11 s.", "HSE06+SOC single point with band energies, 9 runs (19 atoms, 3×3×3 k-mesh, bands at 6 k-points, light settings): 2.0 to 2.3 min each on 32 vCPUs (AMD EPYC), summing to 20 min.", "BoltzTraP2, band interpolation and Boltzmann transport (19 atoms, 16 bands, 688 irreducible k-points): 30 s on 4 vCPUs (AMD EPYC).", "BoltzTraP2, band interpolation and search for valleys (19 atoms, 16 bands, 688 irreducible k-points): 22 s on 4 vCPUs (AMD EPYC).", "Together these used 15 vCPU-hours."]}}